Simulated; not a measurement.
{"formula": "FeSbO4", "space_group": "I-4m2", "property": "band gap and magnetic moments under pressure", "method": {"name": "r²SCAN+U (U = 2.5 eV on Fe), from cells of slightly less and more volume with the shape and atoms relaxed, at 0 K", "program": "dft", "known_error": "In our tests of r²SCAN on nine mostly stiff crystals without moments, the gap's dE/d ln V was on average 1.0 eV from the measured one and its dE/dP 7 meV per GPa, though a soft crystal's error per GPa can be many times that, and those tests say nothing of a magnet's slopes."}, "notes": ["The slopes leave out spin–orbit coupling, which can change them.", "The remaining notes are on the crystal's structure and ground state.", "In our tests on oxides, the gap in r²SCAN with a U missed measured ones by 0.5 eV on average, and was about as often too wide as too narrow.", "r²SCAN+U can choose the wrong magnetic order, or give one to a crystal that really has none."], "caution": "The crystal's structure or ground state is in some doubt; see the notes after the results.", "values": {"gap_slope_with_pressure_meV_per_GPa": 33.8, "gap_slope_with_log_volume_eV": -5.5, "least_direct_gap_slope_with_log_volume_eV": -5.58, "log_moment_slope_with_log_volume": 0.1, "hydrostatic_bulk_modulus_GPa": 162}, "structure": {"cell": {"a": 3.884, "c": 9.873}, "sites": [["Fe", "2a", 0, 0, 0], ["Sb", "2c", 0, 0.5, 0.25], ["O", "4e", 0, 0, 0.2108], ["O", "4f", 0, 0.5, 0.0517]], "relaxed_in": "r²SCAN+U (U = 2.5 eV on Fe)", "starting_structure": "a calculated one from the Alexandria database"}, "ground_state": {"method": "r²SCAN+U", "program": "dft", "energy_above_hull_meV_per_atom": 48, "band_gap_eV": 3.05, "band_gap_with_spin_orbit_eV": 3.05, "magnetic_order": "antiferromagnetic"}, "notes_on_the_results": {"notes": ["With 2% less and more volume (steps of 0.02 in ln V), and the shape and atoms relaxed, in the same magnetic order, the pressure changes by +3.36 and −3.14 GPa, which is a bulk modulus of 162 GPa. Each 1% of volume changes a by 0.25% and c by 0.50%.", "The r²SCAN+U gap changes by +108 meV when squeezed and by −112 meV when stretched, so dE/d ln V is −5.50 eV and dE/dP is 33.8 meV per GPa.", "The least direct gap changes by +111 meV when squeezed and by −112 meV when stretched, so its dE/d ln V is −5.58 eV and its dE/dP is 34.4 meV per GPa.", "The integral of the spin density's size, which is 0.77 μB per atom, changes by −0.20% when squeezed and by +0.19% when stretched, so d ln m/d ln V is 0.10.", "The remaining notes are on the crystal's structure and ground state.", "The crystal lies 48 meV per atom above another structure of this formula, one from the Materials Project in space group I4_1md."]}, "run_times": {"this_property": ["r²SCAN+U relaxation in a fixed cell, 6 runs (12 atoms, 300 k-points, spin-polarised): from 7 s (1 step) to 24 s (3 steps) on 16 vCPUs, summing to 74 s.", "r²SCAN+U single point with band energies, 3 runs (12 atoms, 300 k-points, bands at 51 k-points, spin-polarised): 9 to 16 s each on 16 vCPUs, summing to 37 s.", "Together these used 30 vCPU-minutes."]}}